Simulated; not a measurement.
{"formula": "KBBr3", "space_group": "P2_1/c", "property": "orbital make-up of the electronic states", "method": {"name": "r²SCAN+rVV10, with Löwdin's projections of the states", "program": "our DFT code", "known_error": "In our tests on 61 crystals, our DFT code and VASP agreed within 0.05 eV on a centre and 1 point on a share nine times in ten, but another choice of orbitals often changes a share by 10 to 60% of itself, and typically moves a centre by 0.1 eV, or by 0.3 for an early metal's d and 0.7 for a metal's p."}, "notes": ["Our DFT code projects the states on free atoms' orbitals, made orthogonal by Löwdin's method, and our own script averages over energy, so counts and shares are approximate.", "A shell's centre is the mean energy of the middle 80% of its filled states, over all its element's atoms, and its marks are the means around their 10% and 90% points. Its count includes its share of the bonds, so a formally empty shell has one too.", "Energies are from the valence-band top, and states are counted down to −17 eV. A shell may have gaps between its marks, so its centre is a mean and needn't be a level. Weight in a distant band can pull a mark far out, and the centre too.", "The shares of the highest filled and the lowest empty state are means over any states that are degenerate with them. Those within 0.3 eV can differ, since a flatter band nearby can outweigh that state.", "The rest of the states lies in shells that aren't named, such as most elements' outer s, or in no orbital, as between the atoms. Most metals' empty p shells aren't projected on, so their neighbours' counts and shares take in part of that weight.", "These states are calculated without spin–orbit coupling, which would split Br 4p.", "The remaining notes are on the crystal's structure and ground state.", "The gap of a halide in r²SCAN+rVV10 is typically 25 to 35% too narrow, by our tests."], "values": {"filled_shells": {"K 3p": {"electrons_per_atom": 6.0, "centre_eV": -12.27, "lower_mark_eV": -12.3, "upper_mark_eV": -12.2}, "B 2p": {"electrons_per_atom": 2.2, "centre_eV": null, "lower_mark_eV": null, "upper_mark_eV": -0.8}, "Br 4p": {"electrons_per_atom": 5.3, "centre_eV": -1.81, "lower_mark_eV": -4.3, "upper_mark_eV": -0.5}}, "shares_within_0.3_eV_of_the_valence_band_top_percent": {"Br 4p": 69, "B 2p": 23, "the rest": 8}, "shares_within_0.3_eV_of_the_conduction_band_bottom_percent": {"B 2p": 36, "Br 4p": 27, "the rest": 37}, "shares_of_the_highest_filled_state_percent": {"Br 4p": 69, "B 2p": 23, "the rest": 8}, "shares_of_the_lowest_empty_state_percent": {"B 2p": 50, "Br 4p": 25, "the rest": 25}}, "structure": {"cell": {"a": 6.97, "b": 7.538, "c": 12.428, "beta": 123.22}, "sites": [["K", "4e", 0.2165, 0.0796, 0.2521], ["B", "4e", 0.0756, 0.5898, 0.0448], ["Br", "4e", 0.1407, 0.213, 0.9662], ["Br", "4e", 0.2694, 0.7, 0.9827], ["Br", "4e", 0.295, 0.5268, 0.2366]], "relaxed_in": "r²SCAN+rVV10", "starting_structure": "a calculated one from the Alexandria database"}, "ground_state": {"method": "r²SCAN+rVV10", "program": "our DFT code", "energy_above_hull_meV_per_atom": 20, "magnetic_order": "none"}, "notes_on_the_results": {"notes": ["Part of B 2p lies far down, among the s bands, which pull its lower mark down to −14.3 eV, and can pull its centre too, which comes out at −5.16 eV, so neither is given as a value.", "The highest energy at which K 3p holds most of the states is −12.18 eV, and the next band begins 4.60 eV above that."]}, "run_times": {"this_property": ["Our DFT code, r²SCAN+rVV10 single point with density of states (20 atoms, 48 k-points, 384-point k-mesh for the density of states): 94 s on 16 vCPUs (Intel Xeon)."]}}